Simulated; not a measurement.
{"formula": "Hf9TiIn2", "space_group": "P4/mmm", "property": "electric field gradients and quadrupole couplings", "method": {"name": "r²SCAN", "program": "dft", "known_error": "In our tests on 74 crystals, 83 quadrupole couplings of various elements lay typically 10% from the measured ones, and within 25% four times in five, though small ones can be far off."}, "notes": ["The gradients are for atoms at rest. Vzz is the tensor's principal value of largest size. A coupling is the size of eQVzz/h, for the isotope's tabulated quadrupole moment Q (Stone, IAEA, INDC(NDS)-0833, 2021). A site's number counts its element's sites in the structure's order.", "Spin–orbit coupling is left out, which can move the gradients at and beside Hf and In. In our tests it moved some heavy elements' by next to nothing, and Bi's in Bi₂Se₃ by over half."], "caution": "Some of these results are doubtful; see the notes after them.", "values": {"sites": {"Hf1": {"Vzz_1e21_V_per_m2": 7.67, "asymmetry": 0.0, "isotope": "177Hf", "quadrupole_coupling_size_MHz": 625, "highest_NQR_line_MHz": 134}, "Hf2": {"Vzz_1e21_V_per_m2": -20.6, "asymmetry": 0.11, "isotope": "177Hf", "quadrupole_coupling_size_MHz": 1675, "highest_NQR_line_MHz": 358}, "Hf3": {"Vzz_1e21_V_per_m2": -14.2, "asymmetry": 0.0, "isotope": "177Hf", "quadrupole_coupling_size_MHz": 1159, "highest_NQR_line_MHz": 248}, "Hf4": {"Vzz_1e21_V_per_m2": 5.25, "asymmetry": 0.38, "isotope": "177Hf", "quadrupole_coupling_size_MHz": 428, "highest_NQR_line_MHz": 90.4}, "Ti": {"Vzz_1e21_V_per_m2": -2.64, "asymmetry": 0.0, "isotope": "49Ti", "quadrupole_coupling_size_MHz": 15.7, "highest_NQR_line_MHz": 3.37}, "In": {"Vzz_1e21_V_per_m2": 2.62, "asymmetry": 0.0, "Vzz_axis": "along c", "isotope": "115In", "quadrupole_coupling_size_MHz": 48.8, "highest_NQR_line_MHz": 8.14}}}, "structure": {"cell": {"a": 4.409, "c": 13.239}, "sites": [["Hf", "1a", 0, 0, 0], ["Hf", "2e", 0, 0.5, 0.5], ["Hf", "2g", 0, 0, 0.3357], ["Hf", "4i", 0, 0.5, 0.1629], ["Ti", "1c", 0.5, 0.5, 0], ["In", "2h", 0.5, 0.5, 0.332]], "relaxed_in": "r²SCAN", "starting_structure": "a calculated one from the Alexandria database"}, "ground_state": {"method": "r²SCAN", "program": "dft", "energy_above_hull_meV_per_atom": 28, "magnetic_order": "none"}, "notes_on_the_results": {"notes": ["By Löwdin's projections, In's p orbital along the axis of Vzz holds 0.88 electrons, and the two across it 0.90 each on average. These counts move charge from anions to cations, so they compare only between sites with like neighbours, and to about 0.03 electron. In our tests an imbalance of under 0.2 electron followed the gradient poorly.", "At Hf1, Hf2, Hf3, Hf4 and Ti, a coarser mesh of k-points may change the gradient by up to a quarter, or by 0.04 × 10²¹ V/m² where it is small."]}, "run_times": {"this_property": ["r²SCAN single point with electric field gradients (12 atoms, 726 k-points): 22 s on 16 vCPUs (AMD EPYC).", "r²SCAN single point with electric field gradients (12 atoms, 384 k-points): 48 s on 4 vCPUs (Intel Xeon).", "r²SCAN single point (12 atoms, 384 k-points): 73 s on 4 vCPUs (Intel Xeon).", "Together these used 14 vCPU-minutes."]}}